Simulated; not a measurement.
{"subject": "Diffusion of one Ga adatom on Fe(100)", "series": ["Adatoms on Fe(100), in which the adatom changes", "Ga adatoms on metals' bcc (100) faces, in which the substrate's metal changes"], "method": {"RPBE": "Plane-wave PAW in the DFT code, with a cutoff of 420 eV (the middle of a smooth one), 3 × 3 k-points centred on Γ, Gaussian smearing of 0.15 eV extrapolated to zero, and a dipole correction. Spin is collinear, with a free moment. Each site and saddle is converged to 0.03 eV/Å on DFT's own forces, and each saddle's DFT curvature along its path is negative or nearly zero, unless a doubt says otherwise. Forces had an SCF tolerance of 1e-6 eV an atom, which is looser than the default. Each energy had the default, and the program's search for lower electronic states. In a magnetic slab that search keeps the order of the slab's moments.", "r²SCAN+rVV10": "Converged in the same way at its own lattice constant (-0.2%), with a cutoff of 510 eV. Its points began at RPBE's, and it had no search of its own for other sites or paths.", "search": "The learned potential PET-OMat-S v1.0.0, corrected to this case's 20 RPBE points, proposed the structures. From 5 unlike places it found 2 sites and traced 1 path between sites, and 2 exchanges with one surface atom, of which DFT followed the lowest if it came within about 0.6 eV of the hops. Every energy here is DFT's, but which sites a saddle joins, and the stability of each point in other directions, rest on that corrected potential.", "left_out": "The energies have no zero-point or thermal part, and no spin–orbit coupling. The cell is neutral, and the surface has no defects but those named."}, "known_errors": ["Against 87 measured barriers on flat faces, mostly of metals, r²SCAN+rVV10's median error is 26% (0.08 eV), more often too high than too low, which misses our mark of 20%. Between cases that share an adatom or a substrate and differ by over 0.1 eV, it has the right order in 169 of 186 pairs, with a mean error of 47% of the mean difference. The measurements have errors too, and those of different laboratories sometimes differ severalfold. On the 67 that all three have, the median errors are 25% in r²SCAN+rVV10, 26% in PBEsol and 19% in RPBE.", "Against 26 measured adsorption energies of metal atoms, nearly all on metals, r²SCAN+rVV10's median error is 26% (0.53 eV; always guessing the measured median gives 15%), and it binds too strongly in 21. That misses our mark of 10%.", "A harder search from other starts, begun on another potential, was made for 24 random cases of this sort. It changed none of 31 barriers by over 0.03 eV, and 2 more had a value in only one of the searches. Rearranged structures are only met by chance, and it met one over 0.1 eV below the usual search's lowest in 1 of those cases. In one its lowest site was 1.6 eV (20%) higher.", "In 15 random cases on flat metals, two more layers with a finer k-mesh and more vacuum changed barriers by a mean of 0.01 eV (2% of their mean size) and at most 0.03 eV, and adsorption energies by a mean of 0.04 eV (1% or less of their mean size) and at most 0.14 eV. In 1 case the larger cell gave no barrier. In one more the two cells' lowest sites were unlike structures, 2.8 eV apart.", "In 11 random cases on flat metals, a wider cell changed barriers by a mean of 0.01 eV (3% of their mean size) and at most 0.07 eV, and adsorption energies by a mean of 0.04 eV (1% of their mean size) and at most 0.11 eV. In one more the two cells' lowest sites were unlike structures, 1.1 eV apart."], "meanings": "An adsorption energy is from the clean slab and the free atom, and is negative where the atom binds. A barrier for hopping is the highest saddle on the lowest route that was found from the adatom's lowest site to a copy of it, less that site's energy. A structure counts as rearranged, and not as a site, if an atom of the slab has left its place, or if the adatom lies over 2 Å below where it would touch the slab from above (by covalent radii). In an exchange the adatom takes a surface atom's place, and that atom becomes the adatom. Its barrier also counts from the lowest site.", "energies_eV": {"barrier for hopping, in the easiest direction": {"RPBE": 0.658, "r²SCAN+rVV10": 0.922}, "barrier for exchange with a surface atom": {"RPBE": 0.659, "r²SCAN+rVV10": 1.037}, "adsorption energy": {"RPBE": -2.971, "r²SCAN+rVV10": -3.71}}, "rates_per_second": {"about": "At 25, 100, 250 and 400 °C, for crossing one copy of that saddle from the site that its barrier counts from, by transition-state theory with no tunnelling or recrossing. Every method takes RPBE's prefactors, which treat the adatom alone, on a held slab, as a quantum harmonic oscillator. The prefactors haven't been checked against measurements, and an error of 0.1 eV in a barrier changes a rate 49-fold at 25 °C and 5.6-fold at 400 °C.", "hopping, in the easiest direction": {"prefactor": "4.6e12, 4.5e12, 4.5e12, 4.5e12 (from vibrations of 4.0, 4.0 and 4.1 THz at the site, and 3.7 and 3.9 THz across the saddle)", "RPBE": "3.4e1, 5.9e3, 2.1e6, 5.3e7", "r²SCAN+rVV10": "1.2e-3, 1.6e0, 5.9e3, 5.6e5"}, "exchange with a surface atom": {"prefactor": "4.6e12, 4.5e12, 4.5e12, 4.5e12 (assumed to be that for hopping in the easiest direction, so these rates may be tenfold off or more)", "RPBE": "3.3e1, 5.7e3, 2.0e6, 5.2e7", "r²SCAN+rVV10": "1.3e-5, 4.5e-2, 4.6e2, 7.7e4"}}, "routes_in_RPBE": {"barrier for hopping, in the easiest direction": "Routes of this height span the whole plane. On the corrected potential one of them has 1 move, of 2.9 Å, and advances by (-2.9, 0.0) Å.", "barrier for exchange with a surface atom": "On the corrected potential the Fe atom that is pushed out ends 4.1 Å from where the adatom was."}, "sites_and_saddles_in_RPBE": {"lowest site": {"place": "a fourfold hollow", "nearest_neighbours_A": "4 Fe at 2.51, 1 Fe at 2.74", "height_over_the_clean_slab's_outermost_atom_A": 1.35, "most_displaced_atom_of_the_slab": "Fe, by 0.10 Å", "adatom's_Bader_charge_e": -0.17, "adatom's_Hirshfeld_moment_muB_along_the_top_layer's": -0.27, "change_in_the_work_function_eV": 0.2, "atoms_around_the_adatom_A": "Ga 0.00 0.00 0.00; Fe -1.50 1.50 -1.34; Fe -1.50 -1.50 -1.34; Fe 1.50 1.50 -1.34; Fe 1.50 -1.50 -1.34; Fe 0.00 0.00 -2.74; Fe -2.87 0.00 -2.77; Fe 0.00 2.87 -2.77; Fe 2.87 0.00 -2.77; Fe 0.00 -2.87 -2.77"}, "saddle of the hop": {"energy_over_the_lowest_site_eV": 0.658, "place": "a bridge", "nearest_neighbours_A": "2 Fe at 2.43", "height_over_the_clean_slab's_outermost_atom_A": 1.64, "most_displaced_atom_of_the_slab": "Fe, by 0.32 Å", "adatom's_Bader_charge_e": 0.02, "adatom's_Hirshfeld_moment_muB_along_the_top_layer's": -0.1, "change_in_the_work_function_eV": 0.14, "adatom's_rough_share_of_the_motion_along_the_path": 0.96, "atoms_around_the_adatom_A": "Ga 0.00 0.00 0.00; Fe 0.00 1.75 -1.68; Fe 0.00 -1.75 -1.68; Fe -1.38 0.00 -3.01; Fe 1.38 0.00 -3.01; Fe -2.74 -1.46 -1.61; Fe -2.74 1.46 -1.61; Fe 2.74 1.46 -1.61; Fe 2.74 -1.46 -1.61"}, "saddle of the exchange": {"energy_over_the_lowest_site_eV": 0.659, "nearest_neighbours_A": "1 Fe at 2.47, 2 Fe at 2.51, 1 Fe at 2.53, 1 Fe at 2.80", "height_over_the_clean_slab's_outermost_atom_A": 0.93, "most_displaced_atom_of_the_slab": "Fe, by 1.45 Å, with its neighbours 1 Fe at 2.37, 2 Fe at 2.41, 1 Ga at 2.47, 1 Fe at 2.67 Å", "adatom's_Bader_charge_e": -0.14, "adatom's_Hirshfeld_moment_muB_along_the_top_layer's": -0.14, "change_in_the_work_function_eV": 0.19, "adatom's_rough_share_of_the_motion_along_the_path": 0.43, "atoms_around_the_adatom_A": "Ga 0.00 0.00 0.00; Fe -1.74 -1.74 -0.19; Fe 2.15 -0.91 -0.92; Fe -0.91 2.15 -0.92; Fe 0.56 0.56 -2.40; Fe 1.87 1.87 -0.91; Fe 0.50 -2.24 -2.25; Fe -2.24 0.50 -2.25; Fe -0.86 -0.86 -3.87; Fe -0.85 -3.86 -0.89; Fe -2.29 -2.29 -2.43; Fe -3.86 -0.84 -0.89"}, "end of the exchange": {"nearest_neighbours_A": "1 Fe at 2.48, 1 Fe at 2.52, 2 Fe at 2.61, 1 Fe at 2.65, 2 Fe at 2.80, 1 Fe at 2.90, 1 Fe at 2.91", "height_over_the_clean_slab's_outermost_atom_A": 0.2, "most_displaced_atom_of_the_slab": "Fe, by 2.51 Å, with its neighbours 1 Fe at 2.37, 2 Fe at 2.40, 1 Ga at 2.48, 1 Fe at 2.80 Å", "place": "in the place of the atom that it pushed out", "adatom's_Bader_charge_e": -0.05, "adatom's_Hirshfeld_moment_muB_along_the_top_layer's": -0.11, "change_in_the_work_function_eV": -0.01, "atoms_around_the_adatom_A": "Ga 0.00 0.00 0.00; Fe -1.54 -1.54 1.18; Fe 1.37 1.37 -1.61; Fe 1.38 -1.49 -1.63; Fe -1.50 1.38 -1.63; Fe -1.48 -1.48 -1.62; Fe 2.79 -0.08 -0.21; Fe -0.08 2.79 -0.21; Fe -0.09 -2.90 -0.16; Fe -2.90 -0.09 -0.16; Fe -0.06 -0.06 -3.09; Fe 2.81 2.81 -0.23; Fe 2.81 -2.92 -0.22; Fe -2.92 2.81 -0.22; Fe -2.92 -2.92 -0.17; Fe 2.80 -0.06 -3.10; Fe -0.06 2.80 -3.10"}}, "clean_surface": {"work_function_eV": {"RPBE": 3.71, "r²SCAN+rVV10": 3.82}, "top_layer's_d_band_centre_from_the_Fermi_level_eV": {"RPBE": {"Fe": -1.15}}, "largest_Hirshfeld_moment_of_an_atom_muB": {"RPBE": 3.12, "r²SCAN+rVV10": 3.29}}, "free_atom": {"moment_muB": {"RPBE": 1.0, "r²SCAN+rVV10": 1.0}}, "run_times": ["r²SCAN+rVV10 relaxation of a bulk metal in the DFT code (1 atoms): 10 s on 8 vCPUs (AMD EPYC).", "r²SCAN+rVV10 relaxation of a clean slab (96 atoms): 678 s on 16 vCPUs (AMD EPYC).", "RPBE relaxation of a bulk metal in the DFT code (1 atoms): 7 s on 8 vCPUs (AMD EPYC).", "RPBE relaxation of a clean slab, 2 runs (96 atoms): 72 to 321 s each on 16 vCPUs (AMD EPYC).", "search for sites and paths on the learned potential PET-OMat-S v1.0.0 (97 atoms): 66 s on 8 vCPUs (Intel Xeon).", "RPBE single points that steer the search in the DFT code, 5 runs (97 atoms): 10 to 17 s each on one H100.", "search for sites and paths on the learned potential PET-OMat-S v1.0.0, corrected to the DFT points so far, 3 runs (97 atoms): 79 to 199 s each on 8 vCPUs (AMD EPYC, Intel Xeon).", "RPBE points that settle a minimum, and its search for lower states, in the DFT code, 2 runs (97 atoms): 34 to 62 s each on one H100.", "RPBE points that settle a saddle, and its search for lower states, in the DFT code, 2 runs (97 atoms): 43 to 79 s each on one H100.", "RPBE single point of a clean slab, with the search for lower states, in the DFT code (96 atoms): 370 s on 16 vCPUs (AMD EPYC).", "RPBE states of a free atom in the DFT code (1 atoms): 42 s on 8 vCPUs (AMD EPYC).", "RPBE single points for the adatom's vibrations in the DFT code, 2 runs (97 atoms): 31 to 34 s each on one H100.", "r²SCAN+rVV10 single point of a clean slab, with the search for lower states, in the DFT code (96 atoms): 722 s on 16 vCPUs (AMD EPYC).", "r²SCAN+rVV10 states of a free atom in the DFT code (1 atoms): 92 s on 8 vCPUs (AMD EPYC).", "r²SCAN+rVV10 points that settle a minimum, and its search for lower states, in the DFT code (97 atoms): 44 s on one H100.", "r²SCAN+rVV10 points that settle a saddle, and its search for lower states, in the DFT code, 2 runs (97 atoms): 68 to 79 s each on one H100."]}